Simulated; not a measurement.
{"formula": "InAl3As4", "space_group": "P-43m", "property": "a dopant's or impurity's charge states, levels and formation energy", "of": {"defect": "Ir on In's site"}, "series": ["Guests on In's site in InAl3As4 (P-43m)", "Ir on In's site in different crystals"], "results": {"r²SCAN": {"method": {"name": "r²SCAN supercell at one k-point, searched from several starting structures in PBEsol, corrected for its size, and set against HSE06's band edges, with the energies of the states that are stable or nearly so from a larger supercell of 96 atoms", "program": "VASP 6.6.1 for the supercells and the alignment of the band edges, and our DFT code for the host's permittivities, gap in HSE06 and competing phases, with our own scripts for the search, the relaxations and the size correction", "known_error": "As it's run here, against 33 measured levels of 4d and 5d metals on a site (21 in Si or Ge), this method was 0.18 eV off on average, or 14% of the gap (35% at worst), and mostly too high, where guessing mid-gap is 26% off. Any that it didn't find in the gap (5) count as at its edge. That passed our mark. The tests of the method as it's run here weren't blind: the calculation, and our rules for which values count, were refined after results on those cases had been seen, though nothing was fitted to them. Formation energies were checked only for 8 interstitial 3d metals in Si, and were 0.43 eV (16%) from measured ones on average, and mostly too low.", "formation_energies": "They are VASP's, all raised by 0.02 eV, which is our DFT code's difference from it on single points at a charge of 0, each with its own elements. That is because VASP's PAW files here are lighter."}, "values": {"host_band_gap_in_HSE06_eV": 2.15, "stable_charges": [2, 1, 0, -1], "transition_levels": [{"charges": "+2/+1", "above_valence_band_eV": 0.31, "below_conduction_band_eV": 1.84}, {"charges": "+1/0", "above_valence_band_eV": 0.87, "below_conduction_band_eV": 1.28}, {"charges": "0/-1", "above_valence_band_eV": 1.21, "below_conduction_band_eV": 0.94}], "formation_energy_with_fermi_level_at_valence_band_top_eV": {"+2": 2.05, "+1": 2.35, "0": 3.22, "-1": 4.43, "-2": 6.6, "-3": 8.74, "-4": 11.56}, "formation_energy_with_fermi_level_in_mid_gap_eV": 3.22, "growth_for_these_energies": {"favours_the_defect": "most", "chemical_potentials_from_elements_at_0_K_eV": {"Ir": -1.11, "In": -0.49}, "in_equilibrium_with": ["the phases into which the crystal would decompose, in its place", "solid InAs from the Materials Project", "solid IrAs₃ from the Materials Project", "solid AlAs from the Materials Project", "solid IrAl from the Materials Project"]}, "unpaired_electrons": {"+2": 0, "+1": 1, "0": null, "-1": null}, "capture_of_a_carrier": {"charge_before": -1, "captures": "hole", "zero_phonon_line_eV": 1.21, "relaxation_energy_eV": 0.19, "mean_phonon_energy_meV": 26, "huang_rhys_factor": 7.3, "classical_barrier_to_nonradiative_capture_eV": 1.34, "emission_peak_if_radiative_eV": 1.01, "emission_width_at_300_K_eV": 0.24}}, "bader_charges": {"method": "Bader's partition of r²SCAN's density in our DFT code, on VASP's structures and spins, in units of e. They are usually much smaller than formal charges.", "by_the_cell's_charge": {"+2": {"guest": -0.18, "atom_that_it_replaces": 0.83, "nearest_neighbours": [{"element": "As", "count": 4, "mean_charge": -1.2, "in_the_perfect_crystal": -1.78}]}, "+1": {"guest": -0.19, "atom_that_it_replaces": 0.83, "nearest_neighbours": [{"element": "As", "count": 4, "mean_charge": -1.34, "in_the_perfect_crystal": -1.78}]}, "0": {"guest": -0.19, "atom_that_it_replaces": 0.83, "nearest_neighbours": [{"element": "As", "count": 4, "mean_charge": -1.48, "in_the_perfect_crystal": -1.78}]}, "−1": {"guest": -0.22, "atom_that_it_replaces": 0.83, "nearest_neighbours": [{"element": "As", "count": 4, "mean_charge": -1.61, "in_the_perfect_crystal": -1.78}]}}}, "second_code": {"method": "Our DFT code repeated the stable states in r²SCAN as single points on VASP's structures and spins, with its own PAW files and its own energies of the elements. It then searched each for a lower electronic state, with the spin free and the atoms held. The structures, the band edges, any change in a larger supercell and any hydrogen-like estimate are taken from the first calculation, so those aren't checked.", "levels_above_valence_band": {"(+2/+1)": {"VASP_eV": 0.31, "dft_eV": 0.31, "difference_as_percent_of_the_gap": 0.3}, "(+1/0)": {"VASP_eV": 0.87, "dft_eV": 0.87, "difference_as_percent_of_the_gap": 0.1}, "(0/−1)": {"VASP_eV": 1.21, "dft_eV": 1.21, "difference_as_percent_of_the_gap": 0.0}}, "formation_energy_from_the_elements_in_mid_gap": {"VASP_eV": 2.59, "dft_eV": 2.6, "difference_as_percent": 0.7}, "search_by_charge": {"+2": "It found no state more than 0.05 eV lower.", "+1": "It found no state more than 0.05 eV lower.", "0": "It found no state more than 0.05 eV lower.", "−1": "It found no state more than 0.05 eV lower."}}, "g0w0": {"method": "Our DFT code ran G₀W₀ from r²SCAN, without spin–orbit coupling, on the host's own cell, with a k-mesh of 3×3×3, and on the defect's closed shells, with the supercell's 48 sites and one k-point. A closed shell's quasiparticle gives the level with the atoms held, and our own code corrects that for the cell's size, taking its charge as a point. VASP's energy of the relaxation that follows is added where an electron leaves, and subtracted where one arrives. A level that takes several electrons at once is the mean of its steps. These levels weren't converged in the cell's size or checked against measurements, and a d or f level can depend strongly on the functional from which G₀W₀ starts.", "host's_gap_eV": 2.34, "levels": {"(+2/+1)": {"r²SCAN's_level_as_percent_of_HSE06's_gap": 14, "G₀W₀'s_level_above_its_valence_band_eV": 0.33, "as_percent_of_its_gap": 14, "steps": [{"from_charge": 2, "to_charge": 1, "G₀W₀'s_level_with_the_atoms_held_eV": 0.43, "r²SCAN's_relaxation_energy_eV": 0.18, "change_in_a_larger_supercell_eV": 0.08}]}}}}, "HSE06": {"method": {"name": "HSE06 supercell at one k-point, with the atoms relaxed from where r²SCAN left them after a search in PBEsol, and corrected for its size, with r²SCAN's changes of energy in a larger supercell of 96 atoms", "program": "Our DFT code, after the semilocal runs in VASP 6.6.1, with our own scripts for the search, the relaxations and the size correction", "known_error": "As it's run here, against 33 measured levels of 4d and 5d metals on a site (21 in Si or Ge), this method was 0.12 eV off on average, or 10% of the gap (32% at worst), and mostly too high, where guessing mid-gap is 26% off. Any that it didn't find in the gap (6) count as at its edge. That passed our mark. The tests of the method as it's run here weren't blind: the calculation, and our rules for which values count, were refined after results on those cases had been seen, though nothing was fitted to them."}, "values": {"host_band_gap_eV": 2.15, "stable_charges": [2, 1, 0, -1, -3], "further_charges_may_be_stable": true, "transition_levels": [{"charges": "+2/+1", "above_valence_band_eV": 0.19, "below_conduction_band_eV": 1.96}, {"charges": "+1/0", "above_valence_band_eV": 0.77, "below_conduction_band_eV": 1.38}, {"charges": "0/-1", "above_valence_band_eV": 1.13, "below_conduction_band_eV": 1.02}, {"charges": "-1/-3", "above_valence_band_eV": 2.12, "below_conduction_band_eV": 0.03}], "capture_of_a_carrier": {"charge_before": -1, "captures": "hole", "zero_phonon_line_eV": 1.13, "relaxation_energy_eV": 0.22, "mean_phonon_energy_meV": 28, "huang_rhys_factor": 7.9, "classical_barrier_to_nonradiative_capture_eV": 0.93, "emission_peak_if_radiative_eV": 0.91, "emission_width_at_300_K_eV": 0.26}}}, "DD-RSH-CAM": {"method": {"name": "DD-RSH-CAM supercell at one k-point, with the atoms relaxed from where r²SCAN left them after a search in PBEsol, and corrected for its size, with r²SCAN's changes of energy in a larger supercell of 96 atoms", "program": "Our DFT code, after the semilocal runs in VASP 6.6.1, with our own scripts for the search, the relaxations and the size correction", "known_error": "As it's run here, against 31 measured levels of 4d and 5d metals on a site (21 in Si or Ge), this method was 0.17 eV off on average, or 13% of the gap (32% at worst), and mostly too high, where guessing mid-gap is 25% off. Any that it didn't find in the gap (6) count as at its edge. That passed our mark. It gave no value for 2 more. The tests of the method as it's run here weren't blind: the calculation, and our rules for which values count, were refined after results on those cases had been seen, though nothing was fitted to them."}, "values": {"host_band_gap_eV": 2.26, "stable_charges": [2, 1, 0, -1, -2], "transition_levels": [{"charges": "+2/+1", "above_valence_band_eV": 0.24, "below_conduction_band_eV": 2.02}, {"charges": "+1/0", "above_valence_band_eV": 0.8, "below_conduction_band_eV": 1.46}, {"charges": "0/-1", "above_valence_band_eV": 1.13, "below_conduction_band_eV": 1.13}, {"charges": "-1/-2", "above_valence_band_eV": 2.22, "below_conduction_band_eV": 0.03}], "capture_of_a_carrier": {"charge_before": 0, "captures": "electron", "zero_phonon_line_eV": 1.13, "relaxation_energy_eV": 0.24, "mean_phonon_energy_meV": 27, "huang_rhys_factor": 9.2, "classical_barrier_to_nonradiative_capture_eV": 0.81, "emission_peak_if_radiative_eV": 0.89, "emission_width_at_300_K_eV": 0.28}}}}, "agreement": "The functionals r²SCAN, HSE06 and DD-RSH-CAM agree that this defect can turn positive (a donor level) or negative (an acceptor level), but not on its charges: in r²SCAN it is stable at a charge of +2, +1, 0 and −1; in HSE06 at +2, +1, 0, −1 and −3; in DD-RSH-CAM at +2, +1, 0, −1 and −2. A level counts here however deep it is, and needn't dope the crystal. Further charges may be stable in HSE06. Of the levels that can be compared, (0/−1) differs most: r²SCAN, HSE06 and DD-RSH-CAM put it 56%, 53% and 50% of the way up their gaps, and differ by 6% of the gap. These results aren't independent: the hybrids start from r²SCAN's structures and spins, or from each other's, and try no other charge, and r²SCAN takes HSE06's band edges.", "formation_energy_from_the_elements_in_mid_gap": {"about": "The guest comes from its element at 0 K, and any atom that it replaces returns to its own, so no compound limits their chemical potentials. The Fermi level is in the middle of HSE06's gap, and each method has its own lowest charge there. The elements have r²SCAN's structures and magnetic orders in each method, but for weak moments and moves worth under 0.05 eV, and any change that r²SCAN found in a larger supercell is added in each. Unless it's noted otherwise, the r²SCAN and rev-vdW-DF2 values are VASP's, shifted by our DFT code's difference from it on single points in r²SCAN. The HSE06 value comes from the same code and supercells as its levels, with no dispersion forces. The rev-vdW-DF2 value comes from single points in VASP on r²SCAN's structures and spins, at each charge within 0.5 eV of the lowest in r²SCAN. HSE06's and rev-vdW-DF2's formation energies haven't been checked against measurements. HSE06's value rests on elemental Ir, and a hybrid is poorly suited to a metal with partly filled d bands.", "r²SCAN": {"program": "VASP, shifted towards our DFT code", "charge": 0, "energy_eV": 2.6}, "HSE06": {"program": "our DFT code", "charge": 0, "energy_eV": 2.37, "by_charge_with_fermi_level_at_valence_band_top_eV": {"+2": 1.41, "+1": 1.6, "0": 2.37, "−1": 3.5, "−3": 7.74}}, "rev-vdW-DF2": {"program": "VASP, shifted towards our DFT code", "charge": 0, "energy_eV": 2.4}, "agreement": {"on_the_sign": "they agree", "spread_eV": 0.23, "spread_as_percent_of_the_mean_size": 9}}, "explaining_quantities": {"about": "These are for the first supercell, and the charges that came out stable, except those whose energy is only an estimate. Each functional relaxes from the last one's structure, and stops once it's predicted to gain under 8 meV more (16 in r²SCAN, after its first step), so distances may be a few hundredths of an Å off its own minimum, or still the last one's. One k-point can split bonds that should be equal, by as much as 6% for a soft centre in a narrow gap, and so a splitting of that size doesn't show a real distortion. A guest's move off its site may be false too. Orbitals are Kohn–Sham ones at the supercell's one k-point, which misses the band edges, and count from that functional's own valence-band top with no correction for the cell's charge, so they aren't transition levels. The nearest atoms needn't all be bonded.", "host_band_edges_on_r²SCAN's_structure_with_the_mean_potentials_aligned": {"r²SCAN": {"valence_band_top_eV": 0.0, "conduction_band_bottom_eV": 1.87}, "HSE06": {"valence_band_top_eV": -0.21, "conduction_band_bottom_eV": 1.94}}, "host_static_permittivity_in_r²SCAN_principal_values": [11.2, 11.2, 11.2], "r²SCAN": {"moments_and_shares": "within VASP's atomic spheres", "nearest_atoms_of_the_replaced_atom_Å": {"As": [2.61, 2.61, 2.61, 2.61]}, "by_charge": {"+2": {"nearest_atoms_Å": {"As": [2.4, 2.4, 2.41, 2.41]}, "guest_off_its_site_Å": 0.02, "largest_move_of_a_host_atom_Å": 0.22, "the_cell's_moment_μB": 0, "highest_filled_orbital": {"eV": -0.49, "percent_on_the_guest": 7}, "lowest_empty_orbital": {"eV": 0.49, "percent_on_the_guest": 49}}, "+1": {"nearest_atoms_Å": {"As": [2.41, 2.42, 2.42, 2.42]}, "guest_off_its_site_Å": 0.06, "largest_move_of_a_host_atom_Å": 0.23, "the_cell's_moment_μB": 1, "moment_on_the_guest_μB": 0.41, "highest_filled_orbital": {"eV": 0.29, "percent_on_the_guest": 47}, "lowest_empty_orbital": {"eV": 0.79, "percent_on_the_guest": 50}}, "0": {"is_settled": false, "nearest_atoms_Å": {"As": [2.43, 2.43, 2.44, 2.44]}, "guest_off_its_site_Å": 0.01, "largest_move_of_a_host_atom_Å": 0.21, "the_cell's_moment_μB": 2, "moment_on_the_guest_μB": 0.89, "highest_filled_orbital": {"eV": 0.58, "percent_on_the_guest": 48}, "lowest_empty_orbital": {"eV": 1.04, "percent_on_the_guest": 51}}, "-1": {"is_settled": false, "nearest_atoms_Å": {"As": [2.45, 2.45, 2.45, 2.45]}, "guest_off_its_site_Å": 0.0, "largest_move_of_a_host_atom_Å": 0.16, "the_cell's_moment_μB": 3, "moment_on_the_guest_μB": 1.37, "highest_filled_orbital": {"eV": 0.81, "percent_on_the_guest": 51}, "lowest_empty_orbital": {"eV": 1.58, "percent_on_the_guest": 62}}}}, "HSE06": {"moments_and_shares": "Hirshfeld's and Voronoi's, in our DFT code", "nearest_atoms_of_the_replaced_atom_Å": {"As": [2.6, 2.6, 2.6, 2.6]}, "by_charge": {"+2": {"nearest_atoms_Å": {"As": [2.38, 2.38, 2.39, 2.39]}, "guest_off_its_site_Å": 0.02, "largest_move_of_a_host_atom_Å": 0.24, "the_cell's_moment_μB": 0, "highest_filled_orbital": {"eV": -0.54, "percent_on_the_guest": 2}, "lowest_empty_orbital": {"eV": 0.84, "percent_on_the_guest": 30}}, "+1": {"nearest_atoms_Å": {"As": [2.4, 2.4, 2.41, 2.41]}, "guest_off_its_site_Å": 0.07, "largest_move_of_a_host_atom_Å": 0.25, "the_cell's_moment_μB": 1, "moment_on_the_guest_μB": 0.45, "highest_filled_orbital": {"eV": 0.15, "percent_on_the_guest": 26}, "lowest_empty_orbital": {"eV": 1.15, "percent_on_the_guest": 35}}, "0": {"nearest_atoms_Å": {"As": [2.42, 2.42, 2.42, 2.42]}, "guest_off_its_site_Å": 0.01, "largest_move_of_a_host_atom_Å": 0.22, "the_cell's_moment_μB": 2, "moment_on_the_guest_μB": 0.98, "highest_filled_orbital": {"eV": 0.44, "percent_on_the_guest": 28}, "lowest_empty_orbital": {"eV": 1.43, "percent_on_the_guest": 33}}, "-1": {"nearest_atoms_Å": {"As": [2.44, 2.44, 2.44, 2.44]}, "guest_off_its_site_Å": 0.0, "largest_move_of_a_host_atom_Å": 0.16, "the_cell's_moment_μB": 3, "moment_on_the_guest_μB": 1.55, "highest_filled_orbital": {"eV": 0.68, "percent_on_the_guest": 30}, "lowest_empty_orbital": {"eV": 2.0, "percent_on_the_guest": 38}}, "-3": {"nearest_atoms_Å": {"As": [2.42, 2.45, 2.47, 2.61], "Al": [2.45]}, "guest_off_its_site_Å": 0.49, "largest_move_of_a_host_atom_Å": 1.31, "the_cell's_moment_μB": 1, "moment_on_the_guest_μB": 0.55, "highest_filled_orbital": {"eV": 1.05, "percent_on_the_guest": 34}, "lowest_empty_orbital": {"eV": 2.34, "percent_on_the_guest": 36}}}}, "DD-RSH-CAM": {"moments_and_shares": "Hirshfeld's and Voronoi's, in our DFT code", "nearest_atoms_of_the_replaced_atom_Å": {"As": [2.61, 2.61, 2.61, 2.61]}, "by_charge": {"+2": {"nearest_atoms_Å": {"As": [2.37, 2.37, 2.38, 2.38]}, "guest_off_its_site_Å": 0.02, "largest_move_of_a_host_atom_Å": 0.25, "the_cell's_moment_μB": 0, "highest_filled_orbital": {"eV": -0.54, "percent_on_the_guest": 1}, "lowest_empty_orbital": {"eV": 0.99, "percent_on_the_guest": 29}}, "+1": {"nearest_atoms_Å": {"As": [2.38, 2.39, 2.4, 2.4]}, "guest_off_its_site_Å": 0.07, "largest_move_of_a_host_atom_Å": 0.27, "the_cell's_moment_μB": 1, "moment_on_the_guest_μB": 0.47, "highest_filled_orbital": {"eV": 0.1, "percent_on_the_guest": 23}, "lowest_empty_orbital": {"eV": 1.3, "percent_on_the_guest": 31}}, "0": {"nearest_atoms_Å": {"As": [2.41, 2.41, 2.42, 2.42]}, "guest_off_its_site_Å": 0.01, "largest_move_of_a_host_atom_Å": 0.23, "the_cell's_moment_μB": 2, "moment_on_the_guest_μB": 1.04, "highest_filled_orbital": {"eV": 0.37, "percent_on_the_guest": 25}, "lowest_empty_orbital": {"eV": 1.53, "percent_on_the_guest": 31}}, "-1": {"nearest_atoms_Å": {"As": [2.45, 2.45, 2.45, 2.45]}, "guest_off_its_site_Å": 0.0, "largest_move_of_a_host_atom_Å": 0.16, "the_cell's_moment_μB": 3, "moment_on_the_guest_μB": 1.64, "highest_filled_orbital": {"eV": 0.59, "percent_on_the_guest": 26}, "lowest_empty_orbital": {"eV": 2.2, "percent_on_the_guest": 36}}, "-2": {"nearest_atoms_Å": {"As": [2.41, 2.41, 2.45, 2.45]}, "guest_off_its_site_Å": 0.21, "largest_move_of_a_host_atom_Å": 0.29, "the_cell's_moment_μB": 2, "moment_on_the_guest_μB": 1.15, "highest_filled_orbital": {"eV": 1.17, "percent_on_the_guest": 37}, "lowest_empty_orbital": {"eV": 2.67, "percent_on_the_guest": 22}}}}}, "structure": {"host": {"relaxed_in": "r²SCAN", "relaxed_by": "our DFT code", "cell": {"a": 5.781}, "sites": [["In", "1a", 0, 0, 0], ["Al", "3c", 0, 0.5, 0.5], ["As", "4e", 0.2605, 0.2605, 0.2605]], "starting_structure": "an ordered model of a disordered alloy, made by putting other elements into a structure from the Materials Project or the Crystallography Open Database and relaxing it with the learned potential PET-OMat"}, "defect_in_r²SCAN": {"supercell_vectors_Å": [[-5.781, -5.781, 5.781], [-5.781, 5.781, 5.781], [-5.781, 0.0, -11.561]], "the_16_nearest_atoms_from_the_guest_by_charge_Å": {"+2": [["As", 1.39, 1.39, 1.38], ["As", -1.38, 1.38, -1.39], ["As", 1.4, -1.38, -1.39], ["As", -1.4, -1.39, 1.39], ["Al", 0.08, -2.87, 2.87], ["Al", -0.07, -2.87, -2.88], ["Al", -2.88, -2.88, -0.08], ["Al", 2.88, -2.87, 0.07], ["Al", -0.06, 2.88, 2.89], ["Al", -2.89, 2.89, 0.07], ["Al", -2.88, 0.07, 2.9], ["Al", 2.9, -0.07, 2.88], ["Al", -2.89, -0.07, -2.89], ["Al", 0.06, 2.88, -2.9], ["Al", 2.9, 2.89, -0.08], ["Al", 2.89, 0.07, -2.91]], "+1": [["As", 1.4, 1.43, 1.35], ["As", -1.41, 1.44, -1.33], ["As", 1.49, -1.28, -1.42], ["As", -1.49, -1.27, 1.43], ["Al", -0.05, -2.75, -2.84], ["Al", 0.04, -2.76, 2.84], ["Al", -2.9, -2.78, -0.02], ["Al", 2.9, -2.78, 0.04], ["Al", -2.89, 0.02, -2.85], ["Al", 2.89, 0.02, 2.86], ["Al", 0.03, 2.91, -2.85], ["Al", -0.03, 2.91, 2.86], ["Al", 2.89, 2.94, -0.06], ["Al", -2.89, 2.94, 0.07], ["Al", 2.93, 0.12, -2.92], ["Al", -2.93, 0.12, 2.93]], "0, not settled": [["As", 1.44, 1.33, 1.45], ["As", -1.45, 1.33, -1.44], ["As", -1.45, -1.32, 1.44], ["As", 1.45, -1.33, -1.44], ["Al", 0.02, -2.82, 2.85], ["Al", -0.02, -2.82, -2.85], ["Al", 2.86, -2.81, 0.02], ["Al", -2.86, -2.81, -0.01], ["Al", 0.01, 2.82, -2.86], ["Al", 2.86, 2.82, -0.02], ["Al", -0.01, 2.82, 2.86], ["Al", -2.86, 2.82, 0.02], ["Al", 2.91, -0.02, 2.91], ["Al", -2.91, -0.02, -2.91], ["Al", 2.92, 0.02, -2.92], ["Al", -2.92, 0.02, 2.92]], "-1, not settled": [["As", 1.41, 1.42, 1.41], ["As", 1.42, -1.41, -1.42], ["As", -1.41, 1.42, -1.41], ["As", -1.42, -1.41, 1.42], ["Al", -2.85, 0.02, -2.86], ["Al", 2.86, 0.02, 2.86], ["Al", -2.85, 2.86, 0.0], ["Al", -2.86, -2.86, 0.02], ["Al", 0.0, 2.86, 2.86], ["Al", 0.01, -2.86, -2.86], ["Al", 2.86, -2.86, -0.01], ["Al", 0.0, 2.86, -2.86], ["Al", 2.86, 2.86, 0.0], ["Al", -0.01, -2.86, 2.86], ["Al", 2.86, -0.01, -2.86], ["Al", -2.86, -0.01, 2.87]]}}}, "notes": {"on all the methods": ["Charges from +2 to −4 were calculated, in a supercell of 48 atoms whose images lie 10.0 Å apart. There, at one mean-value k-point, away from Γ, VASP relaxed 75 defect structures with PBEsol, and then, with r²SCAN, the best at each charge that the defect held. A relaxation stops, often at its first step in the second functional, once it is predicted to gain under 4 meV more in the first or 8 meV in the second (16 after its first step), and that gain is counted. One that runs out of steps may have up to 50 meV left. The size correction (after Kumagai and Oba) uses a static permittivity of 11.2. Of the structures in PBEsol, 40 began from random distortions, at charges of +2, +1, 0, −1, −2 and −3. Where PBEsol left other forms near the best there, the lowest few were relaxed in r²SCAN too. Last, four in PBEsol began from the best structure of a nearby charge. That stage, with its finds carried to nearby charges, lowered the first supercell's own state by 0.05 eV at −3.", "An electron that might trap itself beside it wasn't sought.", "Only the nearest neighbours are listed, so longer bonds may be left out.", "Every value leaves out spin–orbit coupling, which in r²SCAN narrows the host's gap by 0.10 eV (5%). It is strong in the 5d shell of Ir, so any level or spin that involves that shell is less sure.", "The host was relaxed with its symmetry kept. On a coarser k-mesh that both codes took, VASP's gap with the supercell's PAW files differs from our DFT code's in HSE06 by +0.001 eV (+0.0%), and in DD-RSH-CAM by +0.015 eV (+0.7%).", "DD-RSH-CAM's share of exact exchange comes from the electronic permittivity in r²SCAN, and wasn't made self-consistent. Fitted to the screening in the random-phase approximation on r²SCAN's bands, its inverse range is 1.19 Å⁻¹.", "The search can still miss a lower structure. In 91 settled defects of a random sample, twelve further random starting structures at each charge that they held lowered the least energy at some Fermi level by over 0.1 eV in 11, in r²SCAN's first supercell. The median of those falls was 0.4 eV (17% of the gap), and the largest 1.9 eV. Counting unstable charges too, 27 of 424 states fell by over 0.1 eV. This record's values include no such further random structures.", "At a charge of −3, the stage with random starts replaced the search's earlier state, for a gain of under 0.5 eV. That earlier state didn't go on to any larger supercell or hybrid, where it could be the lower. ", "To scale any error here, 0.1 eV is 4.6% of this crystal's gap in HSE06. The tests and other runs of ours that the methods' notes cite mostly used earlier builds of the programs."], "on r²SCAN": ["Aligned by the mean electrostatic potential, HSE06's valence-band top lies 0.21 eV below r²SCAN's, and its conduction-band bottom 0.07 eV above r²SCAN's, whose gap is 1.87 eV with the supercell's settings. Unless it is said below, a deep level stays put while those edges move, so its depth changes by that edge's shift.", "With r²SCAN, VASP also relaxed the states that are stable or nearly so in a larger supercell, of 96 atoms whose images lie 14.2 Å apart, and corrected them likewise. That changed their energies by −0.22 eV at +2, −0.14 eV at +1, −0.04 eV at 0, −0.08 eV at −1, +0.01 eV at −2 and +0.01 eV at −3. The results include those changes, while the structures and the relaxation that follows a capture are the first cell's. Any other charge takes the change of the nearest one that was repeated. Counting from the valence-band top, the first cell alone gave (+2/+1) at 0.23 eV; (+1/0) at 0.77 eV; (0/−1) at 1.25 eV; (−1/−2) at 2.08 eV; (−2/−3) at 2.14 eV.", "At a charge of 0, with two unpaired electrons and 70% of the atoms' spin on one Ir, it has 4 As at 2.44 Å, where In had 4 As at 2.61 Å. At a charge of −1, with three unpaired electrons and 71% of the atoms' spin on one Ir, it has 4 As at 2.45 Å, where In had 4 As at 2.61 Å. At a charge of +1, with one unpaired electron and 65% of the atoms' spin on one Ir, it has 4 As at 2.42 Å, where In had 4 As at 2.61 Å. At a charge of +2, it has 4 As at 2.40 Å, where In had 4 As at 2.61 Å.", "At a charge of −4 it or the atoms near it can rearrange, but the best such structure that was found misses being stable by 0.68 eV where it comes nearest: it has 4 As at 2.42 to 2.61 Å and 1 Al at 2.43 Å, where In had 4 As at 2.61 Å, and lies 0.5 Å off the site, and one Al atom has moved 1.3 Å towards the defect's site.", "These energies put the crystal 11 meV per atom above its competing phases of other formulas, which is within the functional's error, so it is taken as level with them, which narrows the chemical potentials' range or fixes them.", "At a charge of −1 the defect can capture a hole from the valence-band top, which frees 1.21 eV. The atoms then move, by 2.6 amu^½ Å in mass-weighted distance, and give 0.19 eV to phonons, so the emission peaks at 1.01 eV. Of that relaxation, 0.04 eV is the correction for the cell's size, mostly for the ions' polarisation beyond it. The motion and its forces are only those within the cell. By the forces that set off that motion, the phonons' mean energy is 26 meV, and so the Huang–Rhys factor is 7.3. That makes the band 0.17 eV wide at half its height in the cold, and 0.24 eV at 300 K. The two states' parabolas cross 1.3 eV up, which is the classical barrier to capture without light. Any error in HSE06's gap passes into these energies. Stiff modes rule the phonons' mean energy, so the Huang–Rhys factor is a lower bound. This isn't the light of a transition within Ir's own d or f shells, which wasn't calculated. In our tests of an earlier version of this method in GaN, emission peaks were 0.15 to 0.9 eV too low, or 4 to 26% of its gap.", "Where Ir has a partly filled d or f shell, its levels are less sure, since r²SCAN misplaces such a shell. The spin isn't settled, since in the first supercell, with no unpaired electrons the charge of 0 lies only about 0.05 eV higher than with two; and with one unpaired electron the charge of −1 lies only about 0.15 eV higher than with three.", "The size correction reaches 2.6 eV in the first supercell, so the energy at a charge of −4 is less sure.", "The chemical potentials rest on energies at 0 K in r²SCAN, by our DFT code, of the elements, the host and any competing phases, each relaxed within its symmetry and searched for lower magnetic states in small cells. Those phases were picked from lists of known and predicted crystals by earlier calculations and learned potentials' estimates, so one may have been missed. Unmeasured cells that seem to be only the host with a little of the guest weren't counted."], "on HSE06": ["Our DFT code then relaxed the perfect cell and ten of the defect's structures in HSE06, on the same lattice. The perfect cell's atoms moved by up to 0.01 Å, which gained 0.00 eV, and the defect's structures were given the same moves beforehand. The valence-band top and the gap of 2.15 eV are HSE06's by our DFT code for the crystal's own cell, whose atoms were relaxed likewise, but on a k-mesh and with its symmetry kept. That hardly changed the gap.", "At each structure's end our DFT code searched for a lower electronic state, with the net spin free. The atoms were held in that search, so it can miss a state that is lower only once they have moved. For the states that count it found none more than 0.03 eV lower.", "With r²SCAN, VASP also relaxed the states that are stable or nearly so in a larger supercell, of 96 atoms whose images lie 14.2 Å apart, and corrected them likewise. That changed their energies by −0.22 eV at +2, −0.14 eV at +1, −0.04 eV at 0, −0.08 eV at −1, +0.01 eV at −2 and +0.01 eV at −3. HSE06 wasn't run in that cell, and its energies at those charges are given the same changes. Any other charge takes the change of the nearest one that was repeated.", "As the Fermi level rises through the gap, the defect's charge goes from +2 to +1, then 0, then −1, then −3. (+2/+1) lies 0.19 eV above the valence-band top and 1.96 eV below the conduction-band bottom. (+1/0) lies 0.77 eV above the valence-band top and 1.38 eV below the conduction-band bottom. (0/−1) lies 1.13 eV above the valence-band top and 1.02 eV below the conduction-band bottom. (−1/−3) lies 2.12 eV above the valence-band top and 0.03 eV below the conduction-band bottom. It takes more than one electron at once, but there the charge −2 lies 0.02 eV higher, so near that a negative U isn't shown.", "Counting from the valence-band top, the study from r²SCAN's energies, in the same gap, has (+2/+1) at 0.31 eV; (+1/0) at 0.87 eV; (0/−1) at 1.21 eV.", "At a charge of 0, with two unpaired electrons and 49% of the atoms' spin on one Ir, it has 4 As at 2.42 Å, where In had 4 As at 2.60 Å. At a charge of +1, with one unpaired electron and 44% of the atoms' spin on one Ir, it has 4 As at 2.40 Å, where In had 4 As at 2.60 Å. At a charge of −1, with three unpaired electrons and 52% of the atoms' spin on one Ir, it has 4 As at 2.44 Å, where In had 4 As at 2.60 Å. At a charge of +2, it has 4 As at 2.39 Å, where In had 4 As at 2.60 Å. At a charge of −3, with one unpaired electron and 55% of the atoms' spin on one Ir, it has 4 As at 2.42 to 2.61 Å and 1 Al at 2.45 Å, where In had 4 As at 2.60 Å, and lies 0.5 Å off the site, and one Al atom has moved 1.3 Å towards the defect's site.", "The defect's own relaxation in HSE06 gained 0.01 eV at +2, 0.01 eV at +1, 0.01 eV at 0, 0.01 eV at −1, 0.01 eV at −2, 0.02 eV at −3 and 0.02 eV at −4.", "At a charge of −1 the defect can capture a hole from the valence-band top, which frees 1.13 eV. The atoms then move, by 2.8 amu^½ Å in mass-weighted distance, and give 0.22 eV to phonons, so the emission peaks at 0.91 eV. Of that relaxation, 0.04 eV is the correction for the cell's size, mostly for the ions' polarisation beyond it. The motion and its forces are only those within the cell. By the forces that set off that motion, the phonons' mean energy is 28 meV, and so the Huang–Rhys factor is 7.9. That makes the band 0.19 eV wide at half its height in the cold, and 0.26 eV at 300 K. The two states' parabolas cross 0.93 eV up, which is the classical barrier to capture without light. Any error in HSE06's gap passes into these energies. Stiff modes rule the phonons' mean energy, so the Huang–Rhys factor is a lower bound. This isn't the light of a transition within Ir's own d or f shells, which wasn't calculated. This hybrid's light, as it's calculated here, wasn't checked against measurement.", "Where Ir has a partly filled d or f shell, its levels are less sure, since its starting structures and spins come from semilocal functionals, and a hybrid too can misplace such a shell. That near the valence-band top, and at so high a charge, (+2/+1) may not lie in the gap at all, given the error of the correction for the cell's size. That near the conduction-band bottom, and at so high a charge, (−1/−3) may not lie in the gap at all, given the error of the correction for the cell's size."], "on DD-RSH-CAM": ["Our DFT code then relaxed the perfect cell and ten of the defect's structures in DD-RSH-CAM, on the same lattice. The perfect cell's atoms hardly moved. The valence-band top and the gap of 2.26 eV are DD-RSH-CAM's by our DFT code for the crystal's own cell, whose atoms were relaxed likewise, but on a k-mesh and with its symmetry kept. That hardly changed the gap. DD-RSH-CAM's share of exact exchange falls from 100% at short range to 11% at long range, which is the inverse of the crystal's electronic permittivity, and is half way between at 0.4 Å.", "At each structure's end our DFT code searched for a lower electronic state, with the net spin free. The atoms were held in that search, so it can miss a state that is lower only once they have moved. For the states that count it found none more than 0.03 eV lower.", "With r²SCAN, VASP also relaxed the states that are stable or nearly so in a larger supercell, of 96 atoms whose images lie 14.2 Å apart, and corrected them likewise. That changed their energies by −0.22 eV at +2, −0.14 eV at +1, −0.04 eV at 0, −0.08 eV at −1, +0.01 eV at −2 and +0.01 eV at −3. DD-RSH-CAM wasn't run in that cell, and its energies at those charges are given the same changes. Any other charge takes the change of the nearest one that was repeated.", "As the Fermi level rises through the gap, the defect's charge goes from +2 to +1, then 0, then −1, then −2. (+2/+1) lies 0.24 eV above the valence-band top and 2.02 eV below the conduction-band bottom. (+1/0) lies 0.80 eV above the valence-band top and 1.46 eV below the conduction-band bottom. (0/−1) lies 1.13 eV above the valence-band top and 1.13 eV below the conduction-band bottom. (−1/−2) lies 2.22 eV above the valence-band top and 0.03 eV below the conduction-band bottom.", "Counting from the valence-band top, the study from r²SCAN's energies, in HSE06's gap of 2.2 eV, has (+2/+1) at 0.31 eV; (+1/0) at 0.87 eV; (0/−1) at 1.21 eV. That puts (+2/+1) 1.85 eV, (+1/0) 1.28 eV and (0/−1) 0.94 eV below HSE06's conduction-band bottom.", "At a charge of 0, with two unpaired electrons and 52% of the atoms' spin on one Ir, it has 4 As at 2.42 Å, where In had 4 As at 2.61 Å. At a charge of +1, with one unpaired electron and 47% of the atoms' spin on one Ir, it has 4 As at 2.39 Å, where In had 4 As at 2.61 Å. At a charge of −1, with three unpaired electrons and 55% of the atoms' spin on one Ir, it has 4 As at 2.45 Å, where In had 4 As at 2.61 Å. At a charge of +2, it has 4 As at 2.37 Å, where In had 4 As at 2.61 Å. At a charge of −2, with two unpaired electrons and 57% of the atoms' spin on one Ir, it has 4 As at 2.41 to 2.45 Å, where In had 4 As at 2.61 Å.", "At a charge of −4 it can rearrange, but the best such structure that was found misses being stable by 0.73 eV where it comes nearest: it has 1 Al at 2.40 Å and 4 As at 2.40 to 2.60 Å, where In had 4 As at 2.61 Å, and lies 0.5 Å off the site, and one Al atom has moved 1.4 Å towards the defect's site.", "The defect's own relaxation in DD-RSH-CAM gained 0.01 eV at +2, 0.01 eV at +1, 0.01 eV at 0, 0.00 eV at −1, 0.01 eV at −2, 0.03 eV at −3 and 0.03 eV at −4.", "At a charge of 0 the defect can capture an electron from the conduction-band bottom, which frees 1.13 eV. The atoms then move, by 2.9 amu^½ Å in mass-weighted distance, and give 0.24 eV to phonons, so the emission peaks at 0.89 eV. Of that relaxation, 0.04 eV is the correction for the cell's size, mostly for the ions' polarisation beyond it. The motion and its forces are only those within the cell. By the forces that set off that motion, the phonons' mean energy is 27 meV, and so the Huang–Rhys factor is 9.2. That makes the band 0.19 eV wide at half its height in the cold, and 0.28 eV at 300 K. The two states' parabolas cross 0.81 eV up, which is the classical barrier to capture without light. Any error in DD-RSH-CAM's gap passes into these energies. Stiff modes rule the phonons' mean energy, so the Huang–Rhys factor is a lower bound. This isn't the light of a transition within Ir's own d or f shells, which wasn't calculated. This hybrid's light, as it's calculated here, wasn't checked against measurement.", "Where Ir has a partly filled d or f shell, its levels are less sure, since its starting structures and spins come from semilocal functionals, and a hybrid too can misplace such a shell. That near the valence-band top, and at so high a charge, (+2/+1) may not lie in the gap at all, given the error of the correction for the cell's size. That near the conduction-band bottom, and at so high a charge, (−1/−2) may not lie in the gap at all, given the error of the correction for the cell's size."]}, "run_times": ["HSE06 single point, with a search for lower states, in our DFT code, 2 runs (48 atoms): 122 to 423 s each on 8 vCPUs (AMD EPYC).", "HSE06 relaxation, with a search for lower states, in our DFT code, 12 runs (48 atoms): 112 to 1,098 s each on 8 vCPUs (AMD EPYC, Intel Xeon).", "HSE06 band edges of the host in our DFT code (8 atoms): 9 s on 16 vCPUs (AMD EPYC).", "HSE06 relaxation of the host's own cell in our DFT code (8 atoms): 13 s on 8 vCPUs (AMD EPYC).", "HSE06 band edges of the host in our DFT code (8 atoms): 14 s on 8 vCPUs (AMD EPYC).", "DD-RSH-CAM single point, with a search for lower states, in our DFT code, 2 runs (48 atoms): 136 to 245 s each on 8 vCPUs (AMD EPYC).", "DD-RSH-CAM relaxation, with a search for lower states, in our DFT code, 11 runs (48 atoms): 70 to 1,075 s each on 8 vCPUs (AMD EPYC, Intel Xeon).", "DD-RSH-CAM band edges of the host in our DFT code (8 atoms): 12 s on 16 vCPUs (AMD EPYC).", "DD-RSH-CAM relaxation of the host's own cell in our DFT code (8 atoms): 19 s on 8 vCPUs (AMD EPYC).", "DD-RSH-CAM band edges of the host in our DFT code (8 atoms): 50 s on 8 vCPUs (Intel Xeon).", "HSE06 single point of a reference in our DFT code, 2 runs (1 atoms): 15 to 16 s each on 8 vCPUs (AMD EPYC).", "r²SCAN single point, with a search for lower states, in our DFT code, 5 runs (48 atoms): 109 to 277 s each on 8 vCPUs (AMD EPYC, Intel Xeon).", "r²SCAN single point of a reference in our DFT code, 2 runs (1 atoms): 4 to 5 s each on 8 vCPUs (AMD EPYC).", "G₀W₀ of the host in our DFT code (8 atoms): 19 s on 16 vCPUs (Intel Xeon).", "G₀W₀ of a doped supercell in our DFT code (48 atoms): 121 s on 16 vCPUs (Intel Xeon)."]}